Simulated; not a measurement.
{"material": "Fm-3m Co₂MnAl(110) on Fm-3m Ca(110)", "family": "joints between two conductors", "design": {"substrate": "Ca", "film": "Co2MnAl", "fit": 1}, "method": "One abrupt interface between two stoichiometric slabs in vacuum, at 0 K, with the film strained to the substrate. Indices are on the axes of each space group's standard setting. Each crystal was relaxed beforehand in r²SCAN+rVV10 in VASP. The learned potential PET-MAD ranked its faces and endings, and with D3 chose the arrangement, and but for magnetic metals and some other magnets set the film's thinning and inner displacements and each slab's far face, which DFT holds as they are. r²SCAN+rVV10 in our DFT code (PAW, 480 eV, dipole correction) relaxed up to 6 Å on each side of the interface, and the same atoms of each slab alone, for up to three pairs of endings. The values are those of the pair with the highest work of separation less the cost of its two cuts, which is the potential's less what the bare slabs gain in DFT.", "check_against_measurements": {"summary": "The works were compared with published values for 30 pairs. The 6 pairs of solid elements, whose values rest on estimated surface energies, were 0.27 J/m² off (root mean square), but the 24 of a metal on a carbide, nitride or boride, mostly measured as liquid drops and then raised by 28% (the median by which the solid metals' calculated surface energies exceed their liquids' measured surface tensions), were 1.3 J/m² too high on average, and their differences hardly beat predicting none (1.15 against 1.26 J/m²). The work functions of 41 faces, nearly all of elements, were 0.31 eV off, and 0.11 eV too low on average. Works between other compounds, and the distance, are unchecked. About a fifth of the library was added after this comparison: most of its magnets, ordered alloys and semimetals, every crystal of over 24 atoms, and those with Pr, Nd or a noble gas.", "properties": {"work of separation": {"bar": "missed, with an error in a change of 1.18 J/m², against a bar of 0.45 and 1.44 for predicting no change", "least_change_taken_as_resolved": "1.45 J/m²"}, "contact potential": {"bar": "missed, with an error in a change of 0.41 eV, against a bar of 0.30 and 0.82 for predicting no change", "least_change_taken_as_resolved": "0.45 eV"}}}, "warnings": ["r²SCAN often makes a magnetic metal's moments too large, as it may Co₂MnAl's.", "Nothing tests how far the two crystals would react in time, or whether this interface could be grown. Other faces, endings or oxygen contents can give very different values."], "substrate": {"formula": "Ca", "space_group": "Fm-3m", "lattice_lengths_A": [5.555, 5.555, 5.555], "face": "(110)", "cells_in_the_ending": 1, "outer_planes_before_relaxing": "Ca, Ca at 2.0 Å", "bare_work_function_eV": 2.92}, "film": {"formula": "Co2MnAl", "space_group": "Fm-3m", "lattice_lengths_A": [5.646, 5.646, 5.646], "face": "(110)", "cells_in_the_ending": 1, "outer_planes_before_relaxing": "Co₂MnAl, Co₂MnAl at 2.0 Å", "on_the_relaxed_bare_face": "each element's outermost atom lies at a depth of 0.0 Å for Co, 0.1 Å for Mn and 0.1 Å for Al", "note": "The lattice lengths are the unstrained crystal's, and the bare levels the strained film's.", "bare_work_function_eV": 4.91}, "fit": "1 cell of Co₂MnAl(110) on 1 of Ca(110), with [1-10] along [1-10], in 21.8 Å² and 30 atoms; the film is strained by −1.6% and −1.6% in the plane and +1.8% along its normal", "values": {"work_of_separation_J_per_m2": 2.08, "shortest_distance_across_A": 2.72, "contact_potential_eV": 2.0}, "standard_errors": {}, "definitions": {"work_of_separation_J_per_m2": "The energy to part the interface into two relaxed slabs, with the film still strained.", "shortest_distance_across_A": "The shortest distance between an atom of the substrate and one of the film.", "contact_potential_eV": "The film's work function less the substrate's, on the bare faces that join."}, "search": ["the learned potential PET-MAD, with D3's dispersion, relaxed 32 placings, and has a work of separation of 1.99 J/m² for this one", "Co₂MnAl ends, before relaxing and in one cell of its face, in Co₂MnAl, Co₂MnAl at 2.0 Å", "the potential has no spin, and was given Ni in place of Co and Cr in place of Mn", "in the search, magnetic Co₂MnAl kept its bulk's structure throughout"], "other_endings": [], "bonding": "shortest distance across 2.72 Å (Co–Ca, the film's atom first); contacts within 1.17 times their covalent radii and 0.7 Å of both atoms' shortest: Co–Ca 9.2 per nm² at 2.72–2.74 Å, Mn–Ca 9.2 per nm² at 3.08–3.10 Å, Al–Ca 4.6 per nm² at 3.35 Å", "magnetism": ["bulk Co₂MnAl is ferromagnetic, with 0.8 µB on Co and 2.9 µB on Mn and 4.1 µB for each formula unit, which came lowest from 10 collinear starts in VASP's r²SCAN before it was relaxed, by 54 meV for each magnetic atom; longer and non-collinear orders weren't tried, and the real crystal's may differ", "in our DFT code's spheres, which differ from VASP's, its magnetic atoms nearest the interface have 1.2 µB on Co and 3.2 µB on Mn, against 1.5 µB on Co and 3.4 µB on Mn at the bare face; inside the slab they have 0.8 µB on Co and 2.8 µB on Mn", "with spins started as in the bulk, the joined cell has 27.9 µB, and its parts 29.2"], "moments_of_the_structures_atoms_bohr_magnetons": [0.01, -0.01, -0.02, -0.01, -0.07, -0.07, 1.36, 1.36, 3.34, -0.1, 1.02, 1.02, 2.84, -0.1, 0.85, 0.85, 2.81, -0.09, 0.86, 0.85, 2.78, -0.1, 0.96, 0.97, 2.87, -0.09, 1.25, 1.19, 3.23, -0.07], "structure": {"cell_A": [[3.928, 0.0, 0.0], [0.0, 5.555, 0.0], [0.0, 0.0, 35.84]], "symbols": "Ca Ca Ca Ca Ca Ca Co Co Mn Al Co Co Mn Al Co Co Mn Al Co Co Mn Al Co Co Mn Al Co Co Mn Al", "substrate_atoms": 6, "positions_from_the_learned_potential_A": [[1.96, 2.77, 7.12], [3.93, 5.55, 9.02], [1.97, 2.78, 10.95], [3.87, 0.01, 12.78], [1.26, 2.79, 15.12], [3.07, 0.02, 16.2], [1.13, 4.2, 28.72], [1.13, 1.43, 28.72], [3.09, 2.81, 28.72], [3.09, 0.04, 28.72], [3.09, 1.43, 26.68], [3.09, 4.2, 26.68], [1.13, 0.04, 26.68], [1.13, 2.81, 26.68], [1.13, 4.2, 24.65], [1.13, 1.43, 24.65], [3.09, 2.81, 24.65], [3.09, 0.04, 24.65], [3.09, 1.43, 22.62], [3.09, 4.2, 22.62], [1.13, 0.04, 22.62], [1.13, 2.81, 22.62], [1.13, 4.2, 20.59], [1.13, 1.43, 20.59], [3.09, 2.81, 20.59], [3.09, 0.04, 20.59], [3.09, 1.43, 18.56], [3.09, 4.2, 18.56], [1.13, 0.04, 18.56], [1.13, 2.81, 18.56]], "relaxed_positions_A": [[1.96, 2.77, 7.12], [3.93, 5.55, 9.02], [1.97, 2.78, 10.95], [3.84, 0.0, 12.8], [1.3, 2.77, 15.23], [3.13, -0.0, 16.21], [1.14, 4.2, 28.67], [1.14, 1.42, 28.67], [3.1, 2.81, 28.67], [3.1, 0.04, 28.67], [3.1, 1.42, 26.64], [3.1, 4.2, 26.64], [1.14, 0.04, 26.64], [1.14, 2.81, 26.64], [1.14, 4.2, 24.61], [1.14, 1.42, 24.61], [3.1, 2.81, 24.61], [3.1, 0.04, 24.61], [3.1, 1.41, 22.59], [3.1, 4.21, 22.59], [1.14, 0.04, 22.6], [1.14, 2.81, 22.6], [1.14, 4.2, 20.58], [1.14, 1.43, 20.58], [3.1, 2.81, 20.58], [3.1, 0.04, 20.55], [3.11, 1.5, 18.5], [3.1, 4.13, 18.52], [1.14, 0.04, 18.59], [1.14, 2.82, 18.58]], "largest_force_eV_per_A": 0.033}, "run_times": ["structure search with the learned potential PET-MAD and D3 (30 atoms): 84 s on 16 vCPUs (AMD EPYC).", "r²SCAN+rVV10 relaxation of a slab in our DFT code (30 atoms): 1,776 s on 16 vCPUs (AMD EPYC).", "r²SCAN+rVV10 single point of a slab in our DFT code, 2 runs (24 to 30 atoms): 68 to 457 s each on 16 vCPUs (AMD EPYC).", "r²SCAN+rVV10 relaxation of a slab in our DFT code (6 atoms): 25 s on 16 vCPUs (AMD EPYC).", "r²SCAN+rVV10 single point of a slab in our DFT code (6 atoms): 15 s on 16 vCPUs (AMD EPYC).", "r²SCAN+rVV10 relaxation of a slab in our DFT code (24 atoms): 78 s on 16 vCPUs (AMD EPYC)."]}